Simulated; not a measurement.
{"formula": "LaY2Ag2Al7", "space_group": "R-3m", "property": "plasma frequency and Fermi velocity", "method": {"name": "r²SCAN", "program": "The DFT code and BoltzTraP2 26.3.1", "known_error": "In our tests on 28 metals, its plasma frequencies missed the measured ones by 13% in the median and were mostly too high, most of all in the magnets Fe and FeSn, at 1.7 and 2.6 times the measured."}, "notes": ["BoltzTraP2 interpolated the bands from 266 irreducible k-points. The sums over the Fermi surface are at 300 K, without spin–orbit coupling. The plasma frequency is Drude's, unscreened. All electrons are taken to have one mean free path λ, which isn't calculated. Correlations that make electrons heavier are left out."], "structure": {"cell": {"a": 5.596, "c": 26.465}, "sites": [["La", "3a", 0, 0, 0], ["Y", "6c", 0, 0, 0.1422], ["Ag", "6c", 0, 0, 0.3358], ["Al", "3b", 0, 0, 0.5], ["Al", "18h", 0.1628, 0.8372, 0.2492]], "relaxed_in": "r²SCAN", "starting_structure": "a calculated one from the Open Quantum Materials Database"}, "values": {"plasma_frequency_eV": 3.65, "rms_fermi_velocity_1e5_m_per_s": 5.13, "resistivity_times_mean_free_path_1e-16_ohm_m2": 20.5, "lowest_plasma_frequency_eV": 3.26, "highest_plasma_frequency_eV": 3.83, "resistivity_times_mean_free_path_along_best_axis_1e-16_ohm_m2": 18.4, "resistivity_times_mean_free_path_along_worst_axis_1e-16_ohm_m2": 26.4}, "ground_state": {"method": "r²SCAN", "program": "dft", "energy_above_hull_meV_per_atom": 0, "magnetic_order": "none"}, "notes_on_the_results": {"notes": ["The plasma frequency is 3.83 eV in the ab plane and 3.26 along c, with a root mean square of 3.65. On their own k-mesh, these sums have 0.39 states per eV and atom at the Fermi level.", "The resistivity times λ is 18.4 × 10⁻¹⁶ Ω m² in the ab plane and 26.4 along c, with a harmonic mean of 20.5."]}, "run_times": {"this_property": ["r²SCAN single point with band energies (12 atoms, 196 k-points, bands at 42 k-points): 14 s on 4 vCPUs (AMD EPYC).", "r²SCAN single point with band energies, 4 runs (12 atoms, 196 k-points): from 7 s (bands at 98 k-points) to 19 s (bands at 320 k-points) on 16 vCPUs (AMD EPYC), summing to 56 s.", "BoltzTraP2, band interpolation and Boltzmann transport, 3 runs (12 atoms, 5 bands): from 3 s (42 irreducible k-points) to 5 s (266 irreducible k-points) on 4 vCPUs (Intel Xeon), summing to 11 s.", "Together these used 17 vCPU-minutes."]}}